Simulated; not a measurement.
{"formula": "FeTe", "space_group": "Cmme", "property": "shifts of the vibrations at Γ with pressure", "method": {"name": "harmonic modes at Γ, from force constants by displacements in r²SCAN+rVV10, in cells with 2% less and more volume, with the shape and atoms relaxed, in the same magnetic order", "program": "The DFT code, with our own scripts for the modes and their slopes", "known_error": "We haven't tested a magnet's slopes against measurement, but in 14 insulators without moments, half of 62 measured slopes, all under 10 cm⁻¹ per GPa, were met within 0.4."}, "notes": ["A Grüneisen parameter is −d ln ν/d ln V, and a slope is that times the frequency over the bulk modulus, both at zero pressure and 0 K.", "In our tests, two codes' Grüneisen parameters differed by up to 0.15 for lines above 170 cm⁻¹, and mostly by up to 0.4 for those from 90 to 150, and none under 90 was compared. For a line near 90 cm⁻¹ that pressure softens fast, they were −5.9 and −4.4.", "Polar modes are taken at their transverse frequencies.", "The values leave out spin–orbit coupling.", "The remaining notes are on the crystal's structure and ground state.", "In square sheets of Fe in tetrahedra, r²SCAN gives moments that are too large, and often a gap. Real crystals with such sheets are mostly metals, with smaller moments or, as in FeSe and LiFeAs, no magnetic order.", "r²SCAN+rVV10 can choose the wrong magnetic order, or give one to a crystal that really has none."], "caution": "The crystal's structure or ground state is in some doubt; see the notes after the results.", "structure": {"cell": {"a": 5.499, "b": 5.883, "c": 6.217}, "sites": [["Fe", "4a", 0.25, 0, 0], ["Te", "4g", 0, 0.25, 0.2675]], "relaxed_in": "r²SCAN+rVV10", "starting_structure": "a calculated one from the Materials Project"}, "values": {"highest_mode_slope_cm-1_per_GPa": 5.2, "highest_mode_gruneisen_parameter": 0.45, "least_gruneisen_parameter_of_modes_from_50_cm-1": 0.3, "modes": [{"frequency_cm-1": 82, "symmetry": "B3g", "allowed_in": "Raman", "gruneisen_parameter": 1.0, "slope_cm-1_per_GPa": 3.7, "kinetic_energy_and_motion": "Te 81%, Fe 19%"}, {"frequency_cm-1": 82, "symmetry": "B2g", "allowed_in": "Raman", "gruneisen_parameter": 0.8, "slope_cm-1_per_GPa": 3.0, "kinetic_energy_and_motion": "Te 82%, Fe 18%"}, {"frequency_cm-1": 145, "symmetry": "Ag", "allowed_in": "Raman", "gruneisen_parameter": 0.7, "slope_cm-1_per_GPa": 4.7, "kinetic_energy_and_motion": "Te 100%"}, {"frequency_cm-1": 183, "symmetry": "B3u", "allowed_in": "infrared", "gruneisen_parameter": 0.32, "slope_cm-1_per_GPa": 2.6, "kinetic_energy_and_motion": "Fe 70%, Te 30%; stretches Fe–Te"}, {"frequency_cm-1": 186, "symmetry": "B1g", "allowed_in": "Raman", "gruneisen_parameter": 0.35, "slope_cm-1_per_GPa": 3.0, "kinetic_energy_and_motion": "Fe 100%; stretches Fe–Te"}, {"frequency_cm-1": 192, "symmetry": "B2u", "allowed_in": "infrared", "gruneisen_parameter": 0.3, "slope_cm-1_per_GPa": 2.6, "kinetic_energy_and_motion": "Fe 70%, Te 30%; stretches Fe–Te"}, {"frequency_cm-1": 218, "symmetry": "B3g", "allowed_in": "Raman", "gruneisen_parameter": 0.74, "slope_cm-1_per_GPa": 7.3, "kinetic_energy_and_motion": "Fe 81%, Te 19%; stretches Fe–Te"}, {"frequency_cm-1": 222, "symmetry": "B2g", "allowed_in": "Raman", "gruneisen_parameter": 0.54, "slope_cm-1_per_GPa": 5.4, "kinetic_energy_and_motion": "Fe 82%, Te 18%; stretches Fe–Te"}, {"frequency_cm-1": 254, "symmetry": "B1u", "allowed_in": "infrared", "gruneisen_parameter": 0.45, "slope_cm-1_per_GPa": 5.2, "kinetic_energy_and_motion": "Fe 70%, Te 30%; stretches Fe–Te"}], "bulk_modulus_GPa": 22, "percent_change_of_axes_for_1_percent_of_volume": {"a": 0.18, "b": 0.23, "c": 0.59}}, "ground_state": {"method": "r²SCAN+rVV10", "program": "dft", "energy_above_hull_meV_per_atom": 0, "magnetic_order": "antiferromagnetic"}, "notes_on_the_results": {"notes": ["A separate calculation of its harmonic spectrum, by frozen waves, found no imaginary mode at its own wavevectors.", "The remaining notes are on the crystal's structure and ground state.", "The crystal's relaxation began in space group P4/nmm with 4 atoms in the primitive cell, and didn't keep that symmetry.", "Only estimates put some other structures of this formula higher, so one may still be lower. They rest partly on a stored DFT result in the DFT code's r²SCAN, shifted by a fit to the scale of the DFT code's r²SCAN+rVV10, and partly on a structure that a learned potential relaxed, and DFT didn't."]}, "run_times": {"this_property": ["r²SCAN+rVV10 relaxation in a fixed cell, 6 runs (8 atoms, 200 k-points, spin-polarised): from 6 s (2 steps) to 11 s (3 steps) on 16 vCPUs (AMD EPYC), summing to 51 s.", "r²SCAN+rVV10 finite-difference Γ-point phonons with their ground state, 3 runs (8 atoms, 200 k-points, spin-polarised): 99 s to 1.8 min each on 16 vCPUs (AMD EPYC), summing to 5.1 min.", "Together these used 95 vCPU-minutes."]}}